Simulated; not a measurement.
{"formula": "Cs2CuNi3F12", "space_group": "R-3m", "property": "relaxed structure and formation energy", "method": {"name": "r²SCAN+U (U = 2.4 eV on Ni)", "program": "dft", "known_error": "On oxides and halides with a U in our tests, it missed measured formation enthalpies by 0.03 eV per atom and volumes by 1% on average. Its competing phases and elements may have used any of our builds. Put on one zero, their energies agreed within 0.13 meV per atom in nine of ten, but about one magnetic run in fifty ended in another state."}, "notes": ["A learned potential took the relaxation's first steps, and DFT finished it. No distortion of lower symmetry was looked for, except any that an order of spins or orbitals brings, so the crystal may be unstable against one.", "The hull is built from a list of measured and predicted phases of these elements, in the same method. Most of those were relaxed by a learned potential and then loosely by DFT, which in a few left the potential's cell as it was.", "The energies of the metals with a U, and of O₂, F₂ and Cl₂, each have a shift that is fitted to measured formation enthalpies.", "In our tests on fluorides of Cr and Co, the method favoured the metal's higher valence by about 0.2 eV per metal atom, which bears on the energy above the hull.", "A label such as F1 counts that element's sites, in the structure's order.", "The formation energy is relative to bcc Cs, fcc Cu, Ni's fitted energy and F₂'s fitted energy.", "Our list of phases has no other structure of this formula, so none was compared.", "r²SCAN+U can choose the wrong magnetic order, or give one to a crystal that really has none."], "caution": "Some of these results are doubtful; see the notes after them.", "values": {"formation_energy_eV_per_atom": -2.338, "energy_above_hull_meV_per_atom": 0, "band_gap_eV": 0.0, "states_at_fermi_level_per_eV_per_atom": 0.03, "unenhanced_sommerfeld_coefficient_mJ_per_K2_per_mol_of_atoms": 0.06, "density_g_per_cm3": 4.63, "volume_Å3_per_atom": 14.63, "magnetic_order": "ferrimagnetic", "kind_of_order_is_decided_in_this_method": true, "net_moment_μB_per_formula_unit": 3.0, "dimensions_of_bonding": 3, "is_polar": false, "nearest_neighbours_Å": {"Cu–F": 1.89, "Ni–F": 1.92, "Cs–F": 3.12}, "neighbours": {"Cs": "18 F (6 at 3.12 to 3.13 and 12 at 3.62 to 3.67 Å)", "Cu": "6 F at 1.89 Å [CuF₆ octahedron]", "Ni": "6 F (4 at 1.92 and 2 at 1.98 Å) [NiF₆ octahedron]", "F1": "1 Cu at 1.89 Å, 1 Ni at 1.98 Å (Cu–F–Ni 139°) and 3 Cs (1 at 3.13 and 2 at 3.62 Å)", "F2": "2 Ni at 1.92 Å (137° apart) and 1 Cs at 3.12 Å"}, "shortest_distances_of_other_pairs_Å": {"Ni–Ni": 3.57, "Cu–Ni": 3.63}, "lowest_mixture_of_other_formulas": [{"formula": "CsNi2F6", "space_group": "Fd-3m", "share_of_atoms": 0.5, "formation_energy_eV_per_atom": -2.367, "structure_is_from": "the Materials Project"}, {"formula": "CsCuNiF6", "space_group": "Imma", "share_of_atoms": 0.5, "formation_energy_eV_per_atom": -2.29, "structure_is_from": "the Materials Project"}], "energy_above_that_mixture_meV_per_atom": -9}, "structure": {"cell": {"a": 7.138, "c": 17.897}, "sites": [["Cs", "6c", 0, 0, 0.3748], ["Cu", "3a", 0, 0, 0], ["Ni", "9d", 0.5, 0, 0.5], ["F", "18h", 0.1267, 0.8733, 0.9406], ["F", "18h", 0.1286, 0.8714, 0.1903]], "relaxed_in": "r²SCAN+U (U = 2.4 eV on Ni)", "before_relaxation": {"source": "a calculated one from the Alexandria database", "space_group": "R-3m", "cell": {"a": 7.254, "c": 18.096}, "sites": [["Cs", "6c", 0, 0, 0.3766], ["Cu", "3a", 0, 0, 0], ["Ni", "9d", 0.5, 0, 0.5], ["F", "18h", 0.1282, 0.8718, 0.9422], ["F", "18h", 0.1297, 0.8703, 0.1908]]}}, "notes_on_the_results": {"notes": ["The states at the Fermi level are averaged over about 0.1 eV. Its bands overlap so little that this average may be what gives it most of them, so they and the Sommerfeld coefficient are only rough.", "Through its 6 F, Cu shares corners with 6 Ni. Through its 6 F, Ni shares corners with 2 Cu and 4 Ni (Ni–F–Ni 137°). That count leaves out Cs.", "The relaxed crystal is itself among the listed phases, one from Alexandria.", "Occupations of the d shells' natural orbitals, out of 1 for each spin, with U = 2.4 eV on Ni: Ni, majority 1.00 × 3, 0.97, 0.85 and minority 1.00 × 3, 0.15, 0.13.", "The electrons with a U may settle in several states, and this is the lowest that a search found in this cell.", "Any gap is under 0.05 eV, as the valence and conduction bands touch or nearly do. They are at most 0.01 eV apart.", "The crystal comes out as a metal with its U, which suits insulators: a U favours moments, and an order of charges or orbitals that would open a gap can be missed."]}, "run_times": {"relaxation_and_ground_state": ["The learned potential PET-OMat, first guess at the structure, which DFT may not use (18 atoms): 12 s on 4 vCPUs (AMD EPYC).", "r²SCAN+U single point, 7 runs (18 atoms): from 12 s (4×4×4 k-mesh, light settings) to 38 s (4×4×4 k-mesh, spin-polarised, light settings) on 4 vCPUs (Intel Xeon), summing to 2.6 min.", "r²SCAN+U single point, 9 runs (spin-polarised): from 14 s (18 atoms, 6×6×6 k-mesh) to 36 s (36 atoms, 32 k-points, light settings) on 16 vCPUs, summing to 3.8 min.", "r²SCAN+U search for the lowest filling of the orbitals, 2 runs (18 atoms, 2×2×2 k-mesh, spin-polarised, light settings): 24 to 59 s each on 4 vCPUs (Intel Xeon).", "r²SCAN+U relaxation, 2 runs (18 atoms, spin-polarised, 5 steps): 12 s (5×5×5 k-mesh) and 18 s (4×4×4 k-mesh) on 16 vCPUs.", "r²SCAN+U single point with band energies, 5 runs (18 atoms, 196 k-points, spin-polarised): from 13 s (bands at 9 k-points) to 2.8 min (bands at 362 k-points) on 16 vCPUs (Intel Xeon), summing to 4.2 min.", "Together these used 2.5 vCPU-hours."]}}